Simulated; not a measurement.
{"step": "CH3CH2CH2* → CH3CHCH2* + H*", "face": "PtSi(011)", "about": "Part of a network of reactions for the thermal atomic layer deposition of PtSi on itself. The slab was cut from the crystal at rev-vdW-DF2's lattice (a = 5.657, b = 3.626, c = 5.967 Å), and is 8.2 Å thick, with its lowest 50% of atoms held and Si outermost. In rev-vdW-DF2 it had the lowest surface energy of 37 endings of 9 low-index faces that aren't polar, each in its smallest cell, at chemical potentials midway between those of the film's equilibria with its two neighbouring solids. In rev-vdW-DF2's tests of this slab with Cl, CO and an adatom, a finer k-mesh than the energies' moved an energy of adsorption by up to 0.02 eV (1.4%), and more held layers by 0.11 eV (9.7%), where the percentages are of those energies' mean size.", "method": "Plane-wave PAW DFT in our DFT code. rev-vdW-DF2 made the structures and vibrations, from starts that learned potentials proposed, and r²SCAN+rVV10, optB88-vdW and RPBE are single points on those structures. optB88-vdW is close kin to rev-vdW-DF2, so their agreement shows little, and RPBE has no dispersion, so it binds large fragments too weakly. A star marks what is adsorbed. Each fragment is alone in its cell on a clean face, where a film that grows is crowded and rough. Energies are electronic, with no zero-point energy unless they say so. The slab is Pt48Si48, with its lowest 48 atoms held, in a cell of 1.58 nm² by 25 Å, with a dipole correction. Its k-mesh is 2×2 shifted for structures and 2×2 shifted for energies, which are extrapolated from a Gaussian smearing of 0.2 eV. Each energy had a search for lower electronic states. rev-vdW-DF2's also tested for a magnet, and the other methods have spin only where it found one. Wavenumbers are with the slab held still, so by the reduced mass the stretch of a bond to one of its atoms is too low, by up to about half where that atom is much the lighter. Reactants and products are each at their lowest found, and apart, from runs that aren't among those timed here. Atoms count as bonded within 1.22 times the sum of their covalent radii plus 0.1 Å, and hollows of different stacking aren't told apart.", "search": "The learned potential PET-MAD began 18 scans and 40 guesses with the bonds half made, and refined the lowest, which it also tried at 24 other places. Another learned potential climbed from 32 copies of the lowest tops. DFT tried 2 of the lowest paths, and a lower one may exist. Moves between sites and conformers are taken to be faster than the step. One calculator jumped between all these structures, which is the likely cause of any warning on its trajectory's energy.", "known_errors": ["Against 15 barriers of small molecules on Ru, Rh, Ir and NiAl, derived from measurements (three are those of functionals that match molecular beams, one of them RPBE), the mean absolute error was 0.41 eV (46% of the mean size) in rev-vdW-DF2, 0.50 (55%) in r²SCAN+rVV10, 0.35 (39%) in optB88-vdW and 0.16 (18%) in RPBE. On average rev-vdW-DF2 put the 7 from the gas 0.56 eV (77%) too low, the 5 splittings on the surface 0.29 eV (31%) too low and the 3 recombinations 0.28 eV (22%) too high. In rev-vdW-DF2, 29 differences between them of over 0.2 eV (0.87 on average) were 58% off, and 86% had the right sign. So rev-vdW-DF2 missed our pass mark (0.2 eV and 25%, with differences under 50% off and 85% right in sign). RPBE met it. Trends between faces are barely tested. No measured case had a halogen, a precursor or a large ligand, or was on Mo or a silicide.", "A random 162 steps were searched again on PET-MAD alone, about three times as hard and from another seed. In rev-vdW-DF2 its top was over 0.1 eV lower (about 14% of a typical barrier) in 24, and that much higher in 11. Only 10 of the lower ones were converged saddles that lead to the products, and those were at most 0.5 eV lower.", "As a test of the program alone, VASP made r²SCAN+rVV10 single points on the same structures for 1099 steps of smaller fragments without spin. Its barriers differed from our DFT code's by a mean 0.004 eV (0.6% of their mean size), and by at most 0.03."], "outcome": "The top is a saddle that was converged on DFT's forces, with a negative curvature along its mode. DFT relaxations from its two sides gave the structures before and after it. Those could stop at 0.05 eV/Å, so either may be a shelf and no true minimum.", "top_above_the_reactants_eV": {"rev-vdW-DF2": 1.28, "r²SCAN+rVV10": 1.31, "optB88-vdW": 1.31, "RPBE": 1.4, "range": "0.12 eV, 9% of their mean size (0.03 eV without RPBE)"}, "reaction_energy_eV": {"rev-vdW-DF2": -0.15, "r²SCAN+rVV10": -0.32, "optB88-vdW": -0.12, "RPBE": -0.08, "range": "0.24 eV, 143% of their mean size (0.20 eV without RPBE)", "signs": "agree"}, "rates": {"about": "By transition-state theory, at kT/h over the highest in free energy of the top and the two sides, with no tunnelling, diffusion or count of equivalent paths. Where two fragments meet, a constant is per site, and is to be multiplied by both coverages. The adsorbate's atoms vibrate harmonically on a rigid slab, with imaginary modes and those under 50 cm⁻¹ raised to that, which understates the entropy of what is loosely bound.", "°C": [200, 300, 400], "forward": {"rev-vdW-DF2_zero_point_change_to_the_top_eV": -0.19, "rev-vdW-DF2_prefactor_over_the_top_at_300_°C_per_s": "3.0e+12", "log10_rate_constant_per_s": {"rev-vdW-DF2": [0.8, 2.9, 4.4], "r²SCAN+rVV10": [0.4, 2.6, 4.1], "optB88-vdW": [0.5, 2.6, 4.2], "RPBE": [-0.5, 1.8, 3.4], "range": [1.3, 1.1, 1.0], "range_without_RPBE": [0.4, 0.3, 0.3]}}, "backward": {"rev-vdW-DF2_zero_point_change_to_the_top_eV": -0.08, "rev-vdW-DF2_prefactor_over_the_top_at_300_°C_per_s": "3.3e+13", "log10_rate_constant_per_s": {"rev-vdW-DF2": [-0.9, 1.7, 3.5], "r²SCAN+rVV10": [-3.1, -0.1, 2.0], "optB88-vdW": [-0.9, 1.7, 3.5], "RPBE": [-1.4, 1.2, 3.1], "range": [2.2, 1.8, 1.5], "range_without_RPBE": [2.2, 1.8, 1.5]}}}, "in_rev-vdW-DF2": {"apart": {"CH3CH2CH2*": "C to 1 Si", "CH3CHCH2*": "C to 1 Si (×2)", "H*": "H to 1 Si"}, "along_the_path": {"before": {"eV_against_the_top_on_the_structures_mesh": -1.23, "parting_C4–H5_Å": 1.11, "bonded": "C to 1 Si"}, "top": {"eV_against_the_top_on_the_structures_mesh": 0.0, "parting_C4–H5_Å": 1.91, "bonded": "C to 1 Si; H to 1 Si"}, "after": {"eV_against_the_top_on_the_structures_mesh": -0.31, "parting_C4–H5_Å": 3.15, "bonded": "C to 1 Si; H to 1 Si"}}, "at_the_top": {"bonds_to_the_slab_Å": {"C1–Si(s)": [2.02], "H5–Si(s)": [1.57]}, "own_bonds_Å": {"C1–C4": 1.44, "C4–C7": 1.48}, "bader_charge_e": -0.74, "bader_charges_e": {"C1": -0.5, "C4": -0.01, "C7": 0.01}, "work_function_eV": {"clean": 5.07, "with_it": 4.43}, "largest_move_of_a_slab_atom_Å": 0.12, "wavenumbers_cm-1": "538i 50 89 130 176 197 366 408 455 679 729 799 905 970 975 1000 1136 1186 1325 1361 1396 1413 1430 1658 2821 2923 2931 3018 3032 3083", "structure_Å": "C1 0.00 0.00 1.92; H2 1.02 0.21 2.28; H3 -0.65 0.89 2.01; C4 -0.60 -1.17 2.51; H5 -0.56 -2.72 1.40; H6 0.04 -1.84 3.09; C7 -2.07 -1.26 2.64; H8 -2.46 -0.44 3.27; H9 -2.41 -2.22 3.05; H10 -2.55 -1.12 1.64; Si(s) 0.28 0.08 -0.08; Si(s) -0.85 -3.14 -0.09"}}, "run_times": ["a search for a fragment's poses with the learned potential PET-MAD (106 atoms): 702 s on 16 vCPUs (Intel Xeon).", "a search for a step's saddles with the learned potential PET-MAD (106 atoms): 1,232 s on 16 vCPUs (AMD EPYC).", "rev-vdW-DF2 search for a saddle and its ends in our DFT code, with the learned potential PET-MAD choosing the steps (106 atoms): 755 s on 16 vCPUs (AMD EPYC).", "rev-vdW-DF2 relaxation of a slab in our DFT code (96 atoms): 43 s on 16 vCPUs (AMD EPYC).", "rev-vdW-DF2 single point on a slab in our DFT code, with a search for lower electronic states, 3 runs (96 to 106 atoms): 25 to 915 s each on 16 vCPUs (AMD EPYC, Intel Xeon).", "r²SCAN+rVV10 single point on a slab in our DFT code, with a search for lower electronic states, 2 runs (96 to 106 atoms): 137 to 149 s each on 16 vCPUs (AMD EPYC).", "optB88-vdW single point on a slab in our DFT code, with a search for lower electronic states, 2 runs (96 to 106 atoms): 42 to 51 s each on 16 vCPUs (AMD EPYC).", "RPBE single point on a slab in our DFT code, with a search for lower electronic states, 2 runs (96 to 106 atoms): 25 to 116 s each on 16 vCPUs (AMD EPYC, Intel Xeon).", "searches for saddles and their ends with a learned potential, and not DFT (106 atoms): 22 s on one shared H100.", "rev-vdW-DF2 force constants of an adsorbate by finite differences in our DFT code, 2 runs (106 atoms): 576 to 987 s each on 16 vCPUs (AMD EPYC, Intel Xeon)."]}